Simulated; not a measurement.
{"formula": "Li3Y3TiS8", "space_group": "R-3m", "property": "electric field gradients and quadrupole couplings", "method": {"name": "r²SCAN", "program": "dft", "known_error": "In our tests on 74 crystals, 83 quadrupole couplings of various elements lay typically 10% from the measured ones, and within 25% four times in five, though small ones can be far off."}, "notes": ["The gradients are for atoms at rest. Vzz is the tensor's principal value of largest size. A coupling is the size of eQVzz/h, for the isotope's tabulated quadrupole moment Q (Stone, IAEA, INDC(NDS)-0833, 2021). A site's number counts its element's sites in the structure's order.", "The remaining notes are on the crystal's structure and ground state.", "The gap in r²SCAN is typically 20 to 30% too narrow, by our tests."], "structure": {"cell": {"a": 7.682, "c": 18.365}, "sites": [["Li", "9d", 0.5, 0, 0.5], ["Y", "9e", 0.5, 0, 0], ["Ti", "3a", 0, 0, 0], ["S", "6c", 0, 0, 0.2491], ["S", "18h", 0.152, 0.848, 0.0783]], "relaxed_in": "r²SCAN", "starting_structure": "a calculated one from the Alexandria database"}, "values": {"sites": {"Li": {"Vzz_1e21_V_per_m2": 0.019, "asymmetry": 0.61, "isotope": "7Li", "quadrupole_coupling_size_MHz": 0.018, "highest_NQR_line_MHz": 0.01}, "Y": {"Vzz_1e21_V_per_m2": 2.99, "asymmetry": 0.13}, "Ti": {"Vzz_1e21_V_per_m2": -0.37, "asymmetry": 0.0, "Vzz_axis": "along c", "isotope": "49Ti", "quadrupole_coupling_size_MHz": 2.19, "highest_NQR_line_MHz": 0.47}, "S1": {"Vzz_1e21_V_per_m2": 0.41, "asymmetry": 0.0, "isotope": "33S", "quadrupole_coupling_size_MHz": 0.695, "highest_NQR_line_MHz": 0.348}, "S2": {"Vzz_1e21_V_per_m2": 2.7, "asymmetry": 0.07, "isotope": "33S", "quadrupole_coupling_size_MHz": 4.54, "highest_NQR_line_MHz": 2.27}}}, "ground_state": {"method": "r²SCAN", "program": "dft", "energy_above_hull_meV_per_atom": 19, "magnetic_order": "none"}, "run_times": {"this_property": ["r²SCAN single point with electric field gradients (15 atoms, 5×5×5 k-mesh): 25 s on 4 vCPUs (Intel Xeon)."]}}